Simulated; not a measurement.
{"formula": "MgRh2Ga5", "space_group": "Immm", "property": "relaxed structure and formation energy", "method": {"name": "r²SCAN", "program": "dft", "known_error": "On alloys and other crystals with few anions or none in our tests, it missed measured formation enthalpies by 0.05 eV per atom and volumes by 1.5% on average. Its competing phases and elements may have used any of our builds. Put on one zero, their energies agreed within 0.13 meV per atom in nine of ten, but about one magnetic run in fifty ended in another state."}, "notes": ["A learned potential took the relaxation's first steps, and DFT finished it. No distortion of lower symmetry was looked for, except any that an order of spins or orbitals brings, so the crystal may be unstable against one.", "The hull is built from a list of measured and predicted phases of these elements, in the same method. Most of those were relaxed by a learned potential and then loosely by DFT, which in a few left the potential's cell as it was.", "In our tests the cohesive energies of 22 transition metals missed by 0.4 eV per atom on average, and a compound carries its elements' errors in proportion.", "The states at the Fermi level are averaged over about 0.1 eV.", "A label such as Ga1 counts that element's sites, in the structure's order.", "The formation energy is relative to hcp Mg, fcc Rh and α-Ga.", "Our list of phases has no other structure of this formula, so none was compared."], "structure": {"cell": {"a": 3.192, "b": 8.192, "c": 9.71}, "sites": [["Mg", "2a", 0, 0, 0], ["Rh", "4j", 0.5, 0, 0.2447], ["Ga", "2d", 0.5, 0, 0.5], ["Ga", "8l", 0, 0.2136, 0.3583]], "relaxed_in": "r²SCAN", "before_relaxation": {"source": "a calculated one from the Alexandria database", "space_group": "Immm", "cell": {"a": 3.227, "b": 8.258, "c": 9.813}, "sites": [["Mg", "2a", 0, 0, 0], ["Rh", "4j", 0.5, 0, 0.2436], ["Ga", "2d", 0.5, 0, 0.5], ["Ga", "8l", 0, 0.2136, 0.3594]]}}, "values": {"formation_energy_eV_per_atom": -0.413, "energy_above_hull_meV_per_atom": 97, "cohesive_energy_eV_per_atom": 3.76, "band_gap_eV": 0.0, "states_at_fermi_level_per_eV_per_atom": 0.33, "unenhanced_sommerfeld_coefficient_mJ_per_K2_per_mol_of_atoms": 0.78, "density_g_per_cm3": 7.57, "volume_Å3_per_atom": 15.87, "magnetic_order": "none", "dimensions_of_bonding": 3, "is_polar": false, "nearest_neighbours_Å": {"Rh–Ga": 2.48, "Mg–Rh": 2.86}, "neighbours": {"Mg": "4 Rh at 2.86 Å, 8 Ga at 3.15 Å and 2 Mg at 3.19 Å", "Rh": "7 Ga (1 at 2.48, 2 at 2.55 and 4 at 2.61 Å), 2 Mg at 2.86 Å and 2 Rh at 3.19 Å", "Ga1": "2 Rh at 2.48 Å (180° apart) and 10 Ga (8 at 2.74 and 2 at 3.19 Å) [distorted cuboctahedron]", "Ga2": "3 Rh (1 at 2.55 and 2 at 2.61 Å), 7 Ga (5 at 2.71 to 2.75 and 2 at 3.19 Å) and 2 Mg at 3.15 Å"}, "lowest_mixture_of_other_formulas": [{"formula": "RhGa3", "space_group": "Cmcm", "share_of_atoms": 0.5, "formation_energy_eV_per_atom": -0.449}, {"formula": "MgRhGa2", "space_group": "P2_1/c", "share_of_atoms": 0.5, "formation_energy_eV_per_atom": -0.572, "structure_is_by_analogy": true}], "energy_above_that_mixture_meV_per_atom": 97}, "notes_on_the_results": {"notes": ["No moments survive from a start with parallel spins."]}, "run_times": {"relaxation_and_ground_state": ["The learned potential PET-MAD, first guess at the structure, which DFT may not use (8 atoms): 12 s on 4 vCPUs (AMD EPYC).", "r²SCAN single point, 4 runs (8 atoms): from 11 s (81 k-points, spin-polarised) to 29 s (768 k-points) on 4 vCPUs (Intel Xeon), summing to 76 s.", "r²SCAN relaxation, 2 runs (8 atoms): 5 s (288 k-points, 5 steps) and 9 s (768 k-points, 4 steps) on 16 vCPUs (AMD EPYC).", "r²SCAN single point with band energies (8 atoms, 375 k-points, bands at 306 k-points): 10 s on 16 vCPUs (Intel Xeon).", "Together these used 12 vCPU-minutes."]}}